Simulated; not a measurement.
{"formula": "Rb2K2O(NO2)2", "space_group": "Immm", "property": "band gap", "method": {"name": "HSE06, without phonons or spin–orbit coupling, but for the values that name the coupling", "program": "dft", "known_error": "In our tests on 150 semiconductors to which it gave 1 to 4 eV, HSE06 missed the measured gap by 0.3 eV on average, and was up to about 1 eV too narrow in ionic ones."}, "notes": ["The change that spin–orbit coupling makes to the gap is from HSE06 made self-consistent with it.", "Coordinates of k are in the reciprocal axes of the conventional cell."], "structure": {"cell": {"a": 5.137, "b": 5.359, "c": 16.503}, "sites": [["Rb", "4i", 0, 0, 0.1644], ["K", "2b", 0, 0.5, 0.5], ["K", "2d", 0.5, 0, 0.5], ["N", "4i", 0, 0, 0.3843], ["O", "2a", 0, 0, 0], ["O", "8l", 0, 0.1989, 0.3438]], "relaxed_in": "r²SCAN", "starting_structure": "a calculated one, made by putting other elements into a structure from the Materials Project or the Crystallography Open Database and relaxing it with the learned potential PET-OMat"}, "values": {"band_gap_eV": 1.41, "gap_type": "indirect", "valence_top_at": "Γ", "conduction_bottom_at": "zone-boundary point k = (0.5, 0, 0.5)", "least_direct_gap_eV": 1.64, "least_direct_gap_at": "Γ", "band_gap_with_spin_orbit_eV": 1.41, "least_direct_gap_with_spin_orbit_eV": 1.64}, "ground_state": {"method": "r²SCAN", "program": "dft", "energy_above_hull_meV_per_atom": 46, "band_gap_eV": 0.14, "magnetic_order": "none"}, "run_times": {"this_property": ["HSE06 single point with band energies, 2 runs (11 atoms, bands at 5 k-points): 14 s (32 k-points) and 18 s (64 k-points) on 16 vCPUs (Intel Xeon).", "r²SCAN+SOC single point with band energies (11 atoms, 64 k-points, with a search for the band edges over many further k-points): 6 s on 16 vCPUs (AMD EPYC).", "HSE06+SOC single point with band energies (11 atoms, 32 k-points, bands at 2 k-points): 59 s on 16 vCPUs (Intel Xeon).", "Together these used 26 vCPU-minutes."]}}